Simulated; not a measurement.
{"formula": "Cs3SbSe4", "space_group": "Pnma", "property": "Mössbauer parameters", "of": {"nucleus": "121Sb"}, "method": {"name": "r²SCAN+rVV10", "program": "dft", "known_error": "In our tests its isomer shifts missed 16 measured ones by 0.5 mm/s on average, and its quadrupole couplings missed 83 measured ones of various elements, three of them Sb's, by 10% in the median."}, "notes": ["The parameters are for atoms at rest. Velocities are for the γ ray of 37.13 keV. The coupling is eQVzz, for the ground level's tabulated quadrupole moment Q of −543 mb (Stone, IAEA, INDC(NDS)-0833, 2021).", "The isomer shift is against InSb, from the density at the nucleus by a straight line that is fitted to the measured shifts of 16 sites. In our tests that line put InSb itself at +0.47 mm/s, and not at zero. How well it ranks similar crystals hasn't been tested.", "Spin–orbit coupling is left out, which can move the gradients at and beside Sb. In our tests it moved some heavy elements' by next to nothing, and Bi's in Bi₂Se₃ by over half.", "Where the asymmetry is near 1, the signs and Vzz's axis say little.", "The remaining notes are on the crystal's structure and ground state.", "The gap in r²SCAN+rVV10 is typically 20 to 30% too narrow, by our tests."], "caution": "The crystal's structure or ground state is in some doubt; see the notes after the results.", "values": {"sites": {"Sb": {"isomer_shift_mm_per_s": 1.85, "quadrupole_coupling_mm_per_s": 1.12, "Vzz_1e21_V_per_m2": 2.57, "asymmetry": 0.98}}}, "structure": {"cell": {"a": 10.166, "b": 11.937, "c": 10.385}, "sites": [["Cs", "4c", 0.1475, 0.25, 0.0932], ["Cs", "8d", 0.0482, 0.5408, 0.303], ["Sb", "4c", 0.2266, 0.25, 0.5245], ["Se", "4c", 0.0041, 0.25, 0.4223], ["Se", "4c", 0.1979, 0.25, 0.7617], ["Se", "8d", 0.1541, 0.5769, 0.9628]], "relaxed_in": "r²SCAN+rVV10", "starting_structure": "a calculated one from the Materials Project"}, "ground_state": {"method": "r²SCAN+rVV10", "program": "dft", "energy_above_hull_meV_per_atom": 0, "magnetic_order": "none"}, "notes_on_the_results": {"notes": ["At Sb the asymmetry is so near 1 that the quadrupole coupling and Vzz have no sign.", "By Löwdin's projections, Sb's valence shell holds 1.39 s and 2.61 p electrons, of which the p orbital along the axis of Vzz holds 0.86 electrons, and the two across it 0.87 each on average. These counts move charge from anions to cations, so they compare only between sites with like neighbours, and to about 0.03 electron. In our tests an imbalance of under 0.2 electron followed the gradient poorly. In a few test crystals an s electron was worth about −19 mm/s of shift, and a p electron +1.", "The remaining notes are on the crystal's structure and ground state.", "Learned potentials relaxed some other structures of this formula and put them higher, and DFT didn't calculate them, so one may still be lower."]}, "run_times": {"this_property": ["r²SCAN+rVV10 single point with electric field gradients (32 atoms, 36 k-points): 29 s on 16 vCPUs (AMD EPYC).", "r²SCAN+rVV10 single point (32 atoms, 36 k-points): 56 s on 16 vCPUs (AMD EPYC).", "Together these used 23 vCPU-minutes."]}}